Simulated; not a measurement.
{"formula": "C6H4ClIO2S", "space_group": "P2_1/c", "property": "Bader charges", "method": {"name": "r²SCAN+rVV10, with Bader's analysis of the density", "program": "our DFT code", "known_error": "In our tests on over 100 crystals, our DFT code's and VASP's mean charges of an element differed by 0.01 e in the median, and by about 0.3 e at most, in perchlorates, where our DFT code's match a calculation with all the electrons."}, "notes": ["Sites are numbered by element in the order of the structure's list, and are given only where an element's atoms differ by 0.05 e or more.", "A Bader charge is not an oxidation state: in a salt it's usually smaller, and in an alloy it also counts how the atoms share the space.", "Our own script averages the atoms' charges, and gives any maximum of the density on a bond between two like atoms of a non-metal or metalloid to those atoms.", "The values leave out spin–orbit coupling.", "The remaining notes are on the crystal's structure and ground state.", "In a crystal of molecules, the gap in r²SCAN+rVV10 was typically 35 to 45% narrower than by G₀W₀ in our tests.", "With spin–orbit coupling a gap in r²SCAN+rVV10 is usually too narrow, so it needn't be nearer the real one than the gap without."], "caution": "The crystal's structure or ground state is in some doubt; see the notes after the results.", "values": {"mean_charges_e": {"C": -0.07, "H": 0.1, "O": -1.34, "S": 2.76, "I": 0.22, "Cl": -0.27}, "charges_of_unlike_sites_e": {"C1": 0.01, "C2": -0.02, "C3": -0.23, "C4": 0.0, "C5": -0.18, "C6": -0.01}, "mean_basin_volumes_Å3": {"C": 11.1, "H": 6.5, "O": 17.8, "S": 6.8, "I": 42.2, "Cl": 28.7}}, "structure": {"cell": {"a": 8.285, "b": 12.66, "c": 9.537, "beta": 124.58}, "sites": [["C", "4e", 0.0283, 0.0884, 0.1627], ["C", "4e", 0.0389, 0.5137, 0.7212], ["C", "4e", 0.1857, 0.1313, 0.1669], ["C", "4e", 0.2051, 0.5751, 0.7814], ["C", "4e", 0.3543, 0.0699, 0.2312], ["C", "4e", 0.3628, 0.5337, 0.7858], ["H", "4e", 0.0848, 0.045, 0.7818], ["H", "4e", 0.1036, 0.6348, 0.3881], ["H", "4e", 0.2127, 0.6551, 0.825], ["H", "4e", 0.4932, 0.5805, 0.8322], ["O", "4e", 0.2834, 0.5365, 0.1685], ["O", "4e", 0.3824, 0.721, 0.1659], ["S", "4e", 0.429, 0.6179, 0.2406], ["I", "4e", 0.1459, 0.2161, 0.5677], ["Cl", "4e", 0.4913, 0.1391, 0.0136]], "relaxed_in": "r²SCAN+rVV10", "starting_structure": "a measured one from the Crystallography Open Database"}, "ground_state": {"method": "r²SCAN+rVV10", "program": "our DFT code", "energy_above_hull_meV_per_atom": 312, "magnetic_order": "none"}, "notes_on_the_results": {"notes": ["The remaining notes are on the crystal's structure and ground state.", "The ground state's band edges weren't searched for again with spin–orbit coupling, so its gap with that may be too wide."]}, "run_times": {"this_property": ["Our DFT code, r²SCAN+rVV10 single point with Bader charges (60 atoms, 48 k-points): 49 s on 16 vCPUs (AMD EPYC)."]}}